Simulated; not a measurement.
{"formula": "K2BeF4", "space_group": "Pnma", "property": "relaxed structure and formation energy", "method": {"name": "r²SCAN", "program": "dft", "known_error": "On oxides and halides in our tests, it missed measured formation enthalpies by 0.07 eV per atom and volumes by 1% on average. Its competing phases and elements may have used any of our builds. Put on one zero, their energies agreed within 0.13 meV per atom in nine of ten, but about one magnetic run in fifty ended in another state."}, "notes": ["The hull is built from a list of measured and predicted phases of these elements, in the same method. Most of those were relaxed by a learned potential and then loosely by DFT, which in a few left the potential's cell as it was.", "A label such as K1 counts that element's sites, in the structure's order.", "The formation energy is relative to bcc K, hcp Be and F₂ molecules.", "The gap of a halide in r²SCAN is typically 25 to 35% too narrow, by our tests."], "caution": "Some of these results are doubtful; see the notes after them.", "structure": {"cell": {"a": 7.285, "b": 5.614, "c": 9.803}, "sites": [["K", "4c", 0.0143, 0.25, 0.1907], ["K", "4c", 0.3425, 0.25, 0.9076], ["Be", "4c", 0.2657, 0.25, 0.5799], ["F", "4c", 0.1919, 0.25, 0.4308], ["F", "4c", 0.4772, 0.25, 0.5856], ["F", "8d", 0.1893, 0.0252, 0.6517]], "relaxed_in": "r²SCAN", "before_relaxation": {"source": "a calculated one from the Materials Project", "space_group": "Pna2_1", "cell": {"a": 7.401, "b": 10.053, "c": 5.782}, "sites": [["K", "4a", 0.0033, 0.1948, 0], ["K", "4a", 0.16, 0.4129, 0.4885], ["Be", "4a", 0.2288, 0.0832, 0.4903], ["F", "4a", 0.0206, 0.08, 0.4695], ["F", "4a", 0.186, 0.4388, 0.9923], ["F", "4a", 0.1916, 0.6586, 0.776], ["F", "4a", 0.2096, 0.6549, 0.2184]]}}, "values": {"formation_energy_eV_per_atom": -3.322, "energy_above_hull_meV_per_atom": 0, "cohesive_energy_eV_per_atom": 4.61, "band_gap_eV": 8.12, "gap_is_direct": true, "least_direct_gap_eV": 8.12, "density_g_per_cm3": 2.7, "volume_Å3_per_atom": 14.32, "magnetic_order": "none", "dimensions_of_bonding": 3, "is_polar": false, "nearest_neighbours_Å": {"Be–F": 1.54, "K–F": 2.63}, "neighbours": {"K1": "9 F at 2.63 to 2.99 Å", "K2": "11 F at 2.66 to 3.31 Å and 2 Be at 3.09 and 3.26 Å", "Be": "4 F (1 at 1.54, 2 at 1.55 and 1 at 1.56 Å) [BeF₄ tetrahedron]", "F1": "1 Be at 1.56 Å and 5 K at 2.63 to 3.00 Å", "F2": "1 Be at 1.54 Å and 5 K at 2.66 to 3.31 Å", "F3": "1 Be at 1.55 Å and 5 K at 2.64 to 3.02 Å"}, "shortest_distances_of_other_pairs_Å": {"K–K": 3.66}, "lowest_mixture_of_other_formulas": [{"formula": "K3BeF5", "space_group": "I4/mcm", "share_of_atoms": 0.643, "formation_energy_eV_per_atom": -3.238, "structure_is_from": "the Materials Project"}, {"formula": "KBeF3", "space_group": "P2_12_12_1", "share_of_atoms": 0.357, "formation_energy_eV_per_atom": -3.383, "structure_is_from": "the Materials Project"}], "energy_above_that_mixture_meV_per_atom": -32}, "measured": ["Measured at an unlisted temperature: a = 7.290 Å, b = 5.630 Å and c = 9.830 Å (The Structure of Crystals 3, 95, 1951; COD 5910308). The relaxed volume is 0.6% smaller. In the measured cell, the relaxed fractional coordinates put every atom within 0.18 Å of its measured place. One Be atom's 4 nearest F in the measured crystal lie at a mean of 1.45 Å, and in the relaxed one the same atoms lie at a mean of 1.55 Å. One K atom's nearest Be in the measured crystal lies at 3.21 Å, and in the relaxed one those two lie 3.09 Å apart. Either the calculation or the measurement may be at fault, since published coordinates are often much less sure than the cell.", "Measured: volume 14.41 Å³/atom (diffraction)."], "notes_on_the_results": {"notes": ["DFT reaches this structure both by itself and after a learned potential has taken the relaxation's first steps. No distortion of lower symmetry was looked for, except any that an order of spins or orbitals brings, so the crystal may be unstable against one.", "The crystal's relaxation began in space group Pna2_1 with 28 atoms in the primitive cell, and ended within 0.03 Å of the higher symmetry of space group Pnma.", "Learned potentials relaxed some other structures of this formula and put them higher, and DFT didn't calculate them, so one may still be lower. The nearest is in space group P2_1/c, and is estimated to lie about 35 meV per atom higher.", "The relaxed crystal is itself among the listed phases, one from the Materials Project, and the Materials Project or the COD lists a sample in its space group.", "No moments survive from a start with parallel spins.", "The band gap is direct, at Γ."]}, "run_times": {"relaxation_and_ground_state": ["The learned potential PET-MAD, first guess at the structure, which DFT may not use (28 atoms): 13 s on 4 vCPUs (Intel Xeon).", "r²SCAN single point, 2 runs (28 atoms, 24 k-points, spin-polarised): 28 to 29 s each on 4 vCPUs (AMD EPYC).", "r²SCAN relaxation, 3 runs (28 atoms): from 10 s (18 k-points, 4 steps) to 17 s (96 k-points, 2 steps) on 16 vCPUs (AMD EPYC), summing to 38 s.", "r²SCAN single point with band energies (28 atoms, 24 k-points, bands at 57 k-points): 19 s on 16 vCPUs (AMD EPYC).", "r²SCAN single point with band energies (28 atoms, 24 k-points, bands at 4 k-points): 16 s on 4 vCPUs (AMD EPYC).", "Together these used 21 vCPU-minutes."]}}